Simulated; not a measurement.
{"material": "amorphous Si₉₄Zr₆ oxynitride with 28% N", "family": "silicate glasses and oxynitrides", "design": {"base": "Si", "second": "Zr", "second_percent": 6, "third": null, "third_percent": 0, "fourth": null, "fourth_percent": 0, "nitrogen": 28}, "nominal_atomic_percent": {"N": 17.83, "O": 45.86, "Si": 34.13, "Zr": 2.18}, "method": "One cell of this glass, which learned potentials quenched from the melt and DFT then relaxed. One cell's values scatter about the glass's. Springs kept the hot anions from pairing. So fast a quench leaves more disorder than a real glass has, and the composition may really crystallise or unmix. VASP then calculated the cells in r²SCAN+rVV10 at one k-point, without spin. A cell counts as relaxed if no force is over 0.15 eV/Å. A learned potential proposes how the ions follow a strain or a field, and directions in which it slides are pinned. That can leave one cell's modulus a fifth too high. The moduli are Voigt's averages, an upper bound. Neighbours are counted within 1.32 times the cation's usual distance to its three nearest anions, and their means are over the cations. The mean bond length averages each kind of bond's median. The formation energy is from the elements' crystals and molecules, whose runs had their own cutoff and k-meshes, with no correction. The electrons' responses are plain r²SCAN's. The spectrum is of independent electrons on a finer mesh, with the empty bands raised by HSE06's shift. Tauc's line is fitted where α is 30,000 to 200,000 per cm, and no gap is given where it ends well below the cells' lowest transitions. The index is at 633 nm, from ε∞ in a finite field, with that spectrum's dispersion.", "check_against_measurements": {"summary": "Against measurements on dense films and bulk glasses of oxides and oxynitrides, this method's mean error, and its root-mean-square error in a change, were: density 1% low and 5% (45 cases); Young's modulus 18% low and 21% (29 cases); index 1% high and 3% (34 cases); dielectric constant κ 3% low and 37% (76 cases); Tauc gap 13% low and 23% (31 cases, and 1 with no value). Over amorphous materials of all sorts, they were 1% high and 2% for 50 bond lengths, and 1% high and 13% for 53 coordination numbers. No formation energy or thermal conductivity was compared.", "properties": {"density": {"bar": "met", "least_change_taken_as_resolved": "12%"}, "Young's modulus": {"bar": "missed, with an error in a change of 21% (23% among films), against a bar of 11% and 64% for predicting no change", "least_change_taken_as_resolved": "26%"}, "refractive index": {"bar": "missed, with an error in a change of 4.1% among films, against a bar of 3.5% and 19% for predicting no change", "least_change_taken_as_resolved": "7%"}, "dielectric constant κ": {"bar": "missed, with an error in a change of 37% (45% among films), against a bar of 15% and 90% for predicting no change", "least_change_taken_as_resolved": "57%"}, "Tauc gap": {"bar": "missed, with an error in a change of 23%, against a bar of 9% and 39% for predicting no change", "least_change_taken_as_resolved": "26%"}, "mean bond length": {"bar": "missed, with an error in a change of 2.7% among films, against a bar of 2% and 22% for predicting no change", "least_change_taken_as_resolved": "4%"}, "mean coordination number": {"bar": "missed, with an error in a change of 13% (15% among films), against a bar of 10% and 69% for predicting no change", "least_change_taken_as_resolved": "17%"}}}, "atoms_in_the_cell": {"N": 18, "O": 47, "Si": 34, "Zr": 3}, "density_g_per_cm3": 2.757, "youngs_modulus_gpa": 91.287, "mean_coordination": 4.054, "mean_bond_length_angstrom": 1.698, "formation_energy_ev_per_atom": -2.38, "static_dielectric_constant": 5.918, "refractive_index": 1.689, "tauc_gap_ev": 4.504, "bulk_modulus_gpa": 50.232, "shear_modulus_gpa": 38.128, "electronic_dielectric_constant": 2.795, "hse06_gap_between_levels_at_gamma_ev": 3.879, "failures": [], "structure_from_the_learned_potential": {"cubic_cell_side_angstrom": 11.102, "positions_angstrom": {"N": [[2.478, 6.636, 4.307], [3.731, 4.047, 4.927], [8.266, 4.115, 7.001], [4.018, 10.053, 1.699], [1.997, 0.163, 1.069], [0.009, 4.058, 4.153], [7.926, 1.661, 4.776], [6.562, 2.02, 8.42], [6.115, 8.676, 6.585], [6.167, 2.215, 3.075], [8.298, 4.489, 4.065], [10.393, 0.897, 0.737], [4.707, 8.423, 4.131], [3.706, 7.238, 1.765], [4.772, 10.791, 7.598], [2.047, 10.642, 7.784], [4.738, 6.329, 6.061], [0.491, 1.752, 2.689]], "O": [[10.166, 5.562, 2.135], [9.255, 10.544, 5.314], [10.619, 1.605, 5.296], [0.714, 7.814, 9.045], [6.339, 4.111, 5.227], [1.747, 5.375, 2.02], [5.775, 8.94, 9.278], [8.708, 0.983, 9.819], [1.167, 2.338, 7.511], [2.903, 8.345, 6.336], [5.85, 10.795, 4.944], [10.244, 8.243, 4.45], [3.489, 1.461, 3.215], [4.012, 1.785, 0.65], [1.888, 2.487, 4.91], [10.052, 9.802, 10.145], [0.029, 10.123, 2.712], [9.114, 8.597, 2.161], [7.815, 4.309, 9.337], [4.185, 4.739, 0.178], [0.442, 6.317, 11.077], [1.37, 4.862, 7.03], [8.031, 7.804, 10.036], [9.496, 6.249, 8.35], [6.311, 6.625, 8.376], [4.432, 1.738, 5.713], [3.548, 10.088, 10.094], [0.243, 0.853, 9.406], [2.955, 6.74, 10.242], [10.55, 3.937, 8.711], [7.464, 10.542, 8.077], [1.73, 8.697, 0.225], [9.321, 3.109, 2.218], [9.769, 8.747, 7.1], [7.405, 6.463, 5.924], [0.206, 3.685, 0.67], [2.972, 1.323, 9.121], [5.419, 4.214, 7.516], [0.679, 9.809, 5.685], [7.441, 8.729, 4.214], [6.308, 8.537, 1.925], [7.464, 10.764, 2.697], [5.562, 6.915, 10.896], [3.181, 10.651, 5.362], [0.811, 7.718, 2.478], [2.105, 3.815, 9.434], [9.026, 1.261, 7.288]], "Si": [[6.093, 9.749, 7.935], [10.082, 0.281, 10.282], [6.917, 3.592, 8.091], [9.132, 4.719, 8.405], [3.686, 7.436, 5.189], [7.19, 3.094, 4.065], [10.229, 9.303, 5.689], [0.989, 3.814, 8.222], [4.108, 6.378, 0.24], [7.871, 0.997, 8.432], [3.479, 10.878, 8.703], [2.786, 9.883, 0.433], [0.347, 5.238, 1.16], [2.138, 9.789, 6.307], [4.905, 4.616, 5.981], [3.498, 0.704, 1.784], [9.183, 1.016, 5.712], [7.821, 4.946, 5.633], [4.704, 8.585, 2.359], [7.655, 9.124, 2.644], [6.91, 0.835, 3.663], [10.576, 2.43, 1.446], [2.203, 6.829, 2.641], [4.545, 0.171, 5.962], [6.068, 9.084, 4.948], [3.501, 2.404, 4.548], [6.505, 7.54, 9.735], [6.143, 6.995, 6.829], [10.609, 8.605, 2.91], [0.487, 0.279, 1.825], [0.398, 2.383, 4.226], [1.42, 1.023, 8.379], [1.47, 7.391, 10.361], [9.734, 4.386, 3.189]], "Zr": [[9.797, 8.136, 8.968], [1.736, 4.811, 5.106], [3.738, 3.093, 10.309]]}}, "structure_relaxed_by_dft": {"cubic_cell_side_angstrom": 11.038, "positions_angstrom": {"N": [[2.463, 6.597, 4.278], [3.696, 4.045, 4.905], [8.197, 4.078, 6.993], [4.007, 9.983, 1.686], [1.995, 0.176, 1.05], [11.006, 4.044, 4.159], [7.86, 1.664, 4.73], [6.43, 2.057, 8.519], [6.109, 8.642, 6.538], [6.089, 2.213, 3.044], [8.219, 4.483, 4.036], [10.32, 0.873, 0.75], [4.693, 8.362, 4.094], [3.703, 7.162, 1.741], [4.729, 10.717, 7.537], [2.005, 10.577, 7.737], [4.709, 6.309, 6.05], [0.465, 1.757, 2.691]], "O": [[10.094, 5.547, 2.104], [9.145, 10.498, 5.311], [10.547, 1.597, 5.329], [0.764, 7.778, 8.936], [6.284, 4.081, 5.221], [1.739, 5.323, 1.974], [5.753, 8.857, 9.231], [8.62, 0.999, 9.82], [1.208, 2.35, 7.459], [2.881, 8.312, 6.3], [5.81, 10.743, 4.876], [10.148, 8.185, 4.41], [3.464, 1.473, 3.173], [4.077, 1.737, 0.595], [1.867, 2.478, 4.883], [10.019, 9.748, 10.077], [0.063, 10.062, 2.723], [9.082, 8.557, 2.095], [7.799, 4.294, 9.334], [4.222, 4.65, 0.169], [0.427, 6.279, 10.964], [1.404, 4.884, 7.029], [8.029, 7.74, 10.022], [9.473, 6.202, 8.26], [6.336, 6.572, 8.329], [4.407, 1.744, 5.679], [3.533, 9.98, 10.025], [0.2, 0.9, 9.334], [2.965, 6.66, 10.17], [10.535, 3.911, 8.694], [7.394, 10.514, 8.081], [1.716, 8.622, 0.227], [9.232, 3.098, 2.204], [9.676, 8.684, 7.057], [7.383, 6.436, 5.883], [0.169, 3.655, 0.635], [2.953, 1.292, 9.087], [5.359, 4.208, 7.517], [0.638, 9.76, 5.626], [7.419, 8.678, 4.157], [6.286, 8.457, 1.877], [7.403, 10.707, 2.643], [5.569, 6.824, 10.843], [3.128, 10.611, 5.301], [0.803, 7.647, 2.458], [2.201, 3.789, 9.385], [8.873, 1.317, 7.277]], "Si": [[6.052, 9.689, 7.898], [10.009, 0.291, 10.231], [6.858, 3.602, 8.106], [9.11, 4.673, 8.373], [3.666, 7.401, 5.16], [7.114, 3.094, 4.027], [10.126, 9.251, 5.646], [1.05, 3.811, 8.213], [4.112, 6.286, 0.238], [7.756, 1.032, 8.457], [3.444, 10.785, 8.651], [2.768, 9.815, 0.432], [0.332, 5.205, 1.121], [2.094, 9.741, 6.256], [4.856, 4.601, 5.973], [3.507, 0.704, 1.746], [9.087, 1.036, 5.71], [7.772, 4.911, 5.615], [4.688, 8.514, 2.325], [7.621, 9.068, 2.583], [6.85, 0.834, 3.616], [10.486, 2.41, 1.436], [2.203, 6.769, 2.613], [4.502, 0.173, 5.907], [6.05, 9.027, 4.899], [3.474, 2.41, 4.508], [6.504, 7.473, 9.7], [6.126, 6.964, 6.794], [10.554, 8.549, 2.876], [0.498, 0.287, 1.829], [0.367, 2.375, 4.233], [1.404, 1.029, 8.333], [1.492, 7.335, 10.265], [9.655, 4.38, 3.166]], "Zr": [[9.77, 8.073, 8.923], [1.706, 4.806, 5.096], [3.906, 3.019, 10.149]]}}, "run_times": ["melt and quench on the learned potential PET-MAD-S 1.6 (with VASP's single points, to correct its pressure), 6 runs (99 to 102 atoms): 3,388 to 11,567 s each on 4 vCPUs (AMD EPYC, Intel Xeon).", "r²SCAN+rVV10 relaxation in VASP, 6 runs (99 to 102 atoms): 257 to 473 s each on 16 vCPUs (AMD EPYC, Intel Xeon).", "r²SCAN response to a field in VASP, 4 runs (99 to 102 atoms): 984 to 2,147 s each on 16 vCPUs (AMD EPYC, Intel Xeon).", "r²SCAN+rVV10 force constants in VASP, 4 runs (99 to 102 atoms): 318 to 762 s each on 16 vCPUs (AMD EPYC, Intel Xeon).", "r²SCAN+rVV10 elastic constants in VASP, 6 runs (99 to 102 atoms): 674 to 1,005 s each on 16 vCPUs (AMD EPYC, Intel Xeon).", "HSE06 levels in VASP, 4 runs (99 to 102 atoms): 102 to 208 s each on 16 vCPUs (AMD EPYC).", "r²SCAN optical spectrum in VASP, 4 runs (99 to 102 atoms): 358 to 805 s each on 16 vCPUs (AMD EPYC, Intel Xeon).", "r²SCAN response to a field in VASP (again, by damped steps, as the Born charges had missed their sum rule), 2 runs (99 to 102 atoms): 994 to 1,548 s each on 16 vCPUs (AMD EPYC, Intel Xeon)."]}